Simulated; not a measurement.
{"formula": "ScIr", "space_group": "Pm-3m", "property": "phonon-limited electrical resistivity", "method": {"name": "Harmonic phonons and their coupling to the electrons by linear response in r²SCAN, without spin–orbit coupling, and then the Boltzmann equation, whose result our own script scales to the converged plasma energy", "program": "dft", "known_error": "In our tests it gave 0.35 to 1.6 times the measured resistivities of 37 compounds, and typically 0.85 times."}, "notes": ["The mesh of phonons stands for a supercell 14 Å wide. The electrons' smearing of 0.4 eV, with which the phonons were calculated, can hide a weak charge-density wave. For the sums over the Fermi surface, the phonons and their coupling were interpolated onto a much denser mesh.", "The wire is a square one along an edge of the cubic cell, whose walls scatter every electron diffusely. Wires in other directions may differ: in our two tests on cubic metals, they gave up to 7% more in NiAl, and about twice as much in ReO₃.", "Spin–orbit coupling is left out, which may matter with Ir.", "In our tests on 20 superconductors, λ in r²SCAN was typically 1.5 times the value inferred from experiment."], "caution": "Some of these results are doubtful; see the notes after them.", "values": {"resistivity_300K_microohm_cm": 3.2, "resistivity_rise_300K_percent_per_K": 0.37, "resistivity_77K_microohm_cm": 0.5, "resistivity_of_8nm_wire_along_best_of_three_axes_300K_microohm_cm": 31, "current_weighted_mean_free_path_300K_nm": 110, "drude_lifetime_300K_fs": 120, "electronic_thermal_conductivity_by_wiedemann_franz_300K_W_per_m_K": 230, "plasma_energy_eV": 3.5, "root_mean_square_fermi_speed_1e6_m_per_s": 0.69, "states_of_both_spins_at_fermi_level_per_eV_per_atom": 0.17, "electron_phonon_coupling_lambda": 0.04, "transport_electron_phonon_coupling": 0.04, "phonon_energy_below_which_half_of_the_transport_coupling_lies_meV": 15, "phonon_energy_below_which_half_of_the_resistivity_at_77K_lies_meV": 12}, "structure": {"cell": {"a": 3.212}, "sites": [["Sc", "1a", 0, 0, 0], ["Ir", "1b", 0.5, 0.5, 0.5]], "relaxed_in": "r²SCAN", "starting_structure": "a measured one from the Crystallography Open Database"}, "ground_state": {"method": "r²SCAN", "program": "dft", "energy_above_hull_meV_per_atom": 0, "magnetic_order": "none"}, "notes_on_the_results": {"notes": ["A separate calculation in PBEsol, with spin–orbit coupling, gave 5.0 μΩ cm at 300 K, so either value may be well off.", "The density of states is averaged over much less than 0.1 eV, and a mean over that range differs from it.", "In μΩ cm, the resistivity is 1207 times the transport coupling, λ_tr, over the square of the plasma energy in eV, times 0.94 for how fully 300 K excites the phonons, and times 0.99 for the rest: the current favours the states that scatter least, and the bands change within kT of the Fermi level. The rise with temperature and the value at 77 K are by Ziman's formula, which at 77 K lay 10 to 80% above the full Boltzmann equation in our tests.", "The mean free path isn't scaled to the converged plasma energy, and its convergence with the mesh for the Fermi surface wasn't checked. With an eighth of the points on the mesh for the Fermi surface, the resistivity comes out within 1%, and the wire's differs by under 1%. The full mesh's density of states is within 3% of the converged one. The phonons' own mesh wasn't refined. At q = (0.5, 0, 0) and q = (0.5, 0.5, 0) in the reciprocal axes of the cell that is given, where a distortion would double the primitive cell, the phonons are merely interpolated, so an instability there could be missed."]}, "run_times": {"this_property": ["r²SCAN single point (2 atoms, 256 k-points): 4 s on 4 vCPUs (Intel Xeon Platinum 8488C).", "r²SCAN relaxation, 2 runs (2 atoms, 2 steps): 4 s (2,916 k-points) and 7 s (6,912 k-points) on 4 vCPUs (Intel Xeon 6975P-C).", "r²SCAN DFPT electron–phonon coupling with its ground state, Boltzmann resistivity and Eliashberg equations (2 atoms, 1,458 k-points, 54-point q-mesh, 35,152-point fine k- and q-mesh): 6.8 min on 16 vCPUs (Intel Xeon).", "Together these used 1.8 vCPU-hours."]}}